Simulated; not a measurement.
{"formula": "SrLaMgTaO6", "space_group": "Pc", "property": "point defect", "of": {"defect": "Tm on La's site"}, "method": {"name": "r²SCAN supercell at one k-point, searched from several starting structures in PBEsol, relaxed in VASP, given its energies by single points in our DFT code, corrected for its size, and set against HSE06's band edges, with the 4f electrons of Tm held in the core, as many as Tm³⁺ has", "program": "VASP 6.6.1 for the supercells' structures, with our DFT code for their energies, our DFT code for the band edges and the permittivity, and pydefect 0.10.1 for the correction", "known_error": "This sort of defect wasn't checked systematically, but donors' levels deeper than 0.1 eV were 0.4 eV from measured ones on average, and anion vacancies' 0.6 eV; any level at which the 4f shell of Tm gains or loses an electron is missing, and so is any charge that needs one; formation energies were 0.5 eV off for Schottky and Frenkel pairs, nearly all in halides, and a like calculation of neutral oxygen vacancies was 0.8 eV off. All those tests but the oxygen vacancies' had VASP's energies for the supercells, and not our DFT code's. The cells weren't relaxed again in our DFT code, which would usually change the energies only slightly."}, "notes": ["Charges from +2 to −2 were calculated, in a supercell of 80 atoms whose images lie 11.3 Å apart. There, at one mean-value k-point, away from Γ, VASP relaxed 17 defect structures with PBEsol, and then, with r²SCAN, the best at each charge that the defect held. A relaxation stops, often at its first step in the second functional, once it is predicted to gain under 4 meV more in the first or 8 meV in the second, and that gain is counted. One that runs out of steps may have up to 50 meV left. The size correction (after Kumagai and Oba) uses a static permittivity of 23 to 25 by axis.", "O₂ is taken as no richer than at 1000 K and 1 bar, and all else is at 0 K.", "An electron that might trap itself beside it wasn't sought. This Tm has no valence electron left to give once the defect's charge is 0, so at +2 the further holes are on the host's atoms. Only the nearest neighbours are listed, so longer bonds may be left out. In such a compound of Ta, HSE06's gap may be too wide as well as too narrow, and the levels' depths err with it. The edges' error also passes into the formation energies of charged states, and of those with a shallow or localised carrier.", "The remaining notes are on the crystal's structure and ground state.", "In a wide-gap oxide of Ti, V, Nb, Ta, Mo or W, the gap in r²SCAN is typically 0 to 15% below the measured edge of absorption, by our tests."], "caution": "Some of these results are doubtful; see the notes after them.", "structure": {"cell": {"a": 5.629, "b": 5.666, "c": 9.751, "beta": 125.24}, "sites": [["Sr", "2a", 0, 0.2248, 0], ["La", "2a", 0.4856, 0.2854, 0.4982], ["Mg", "2a", 0.2448, 0.248, 0.7501], ["Ta", "2a", 0.7448, 0.247, 0.2497], ["O", "2a", 0.0004, 0.4804, 0.7882], ["O", "2a", 0.068, 0.0427, 0.2914], ["O", "2a", 0.4407, 0.4652, 0.2169], ["O", "2a", 0.5013, 0.0345, 0.7092], ["O", "2a", 0.5651, 0.2691, 0.0067], ["O", "2a", 0.9074, 0.2355, 0.4943]], "relaxed_in": "r²SCAN", "starting_structure": "a calculated one from the Materials Project"}, "values": {"host_band_gap_eV": 5.8, "stable_charges": [0], "further_charges_may_be_stable": true, "transition_levels": [], "formation_energy_with_fermi_level_at_valence_band_top_eV": {"0": 0.64}, "formation_energy_with_fermi_level_in_mid_gap_eV": 0.64, "growth_for_these_energies": {"favours_the_defect": "most", "chemical_potentials_from_elements_at_0_K_eV": {"Tm": -8.39, "La": -7.96}, "in_equilibrium_with": ["solid Sr₃MgTa₂O₉ from our own calculations", "solid MgO from the Materials Project", "solid Tm₂O₃ from the Materials Project", "solid TmTaO₄ from the Materials Project"]}}, "ground_state": {"method": "r²SCAN", "program": "our DFT code", "energy_above_hull_meV_per_atom": 0, "magnetic_order": "none"}, "notes_on_the_results": {"notes": ["Aligned by the mean electrostatic potential, HSE06's valence-band top lies 0.75 eV below r²SCAN's, and its conduction-band bottom 0.41 eV above r²SCAN's, whose gap is 4.65 eV with the supercell's settings. These values leave out spin–orbit coupling, which narrows the ground state's gap by 0.04 eV. Unless it is said below, a deep level stays put while those edges move, so its depth changes by that edge's shift.", "The formation energies and levels are from single points in our DFT code with r²SCAN, at the same k-point, on the structures that VASP relaxed: the perfect cell's and the defect's at charges of +2, 0 and −1, and also as the trapped hole distorts it. The elements' energies are our DFT code's too, as the chemical potentials are. The structures, the spins, the orbitals that decide which states count and the relaxation that follows a capture are VASP's. So are r²SCAN's own gap and band edges above, and the energy by which the perfect crystal traps a carrier, which therefore compares only roughly with the energies here. Our DFT code holds the 4f electrons of Tm in the core too, with an f projector that was set by agreement with VASP.", "The charges' crossing (+2/0) lies 0.65 eV above the valence-band top.", "At a charge of 0, it has 8 O at 2.28 to 2.93 Å, where La had 8 O at 2.41 to 2.86 Å. At a charge of −1, with one unpaired electron and 64% of the atoms' spin on one Ta, it has 8 O at 2.24 to 2.99 Å, where La had 8 O at 2.41 to 2.86 Å. At a charge of +2, it has 8 O at 2.28 to 2.68 Å, where La had 8 O at 2.41 to 2.86 Å (of which 1 O is now 3.12 Å away), and lies 0.5 Å off the site, and one O atom has moved 0.9 Å towards the defect's site, and two O have formed a bond of 1.53 Å. At a charge of +1 the defect has the localised hole. It is shared by two O, which close from 2.64 to 2.28 Å and hold 46% and 42% of its orbital.", "The following capture's numbers are only for information, and aren't settled, since the energy of one of its two charges isn't. At a charge of +1 the defect can capture an electron from the conduction-band bottom, which frees 4.95 eV. The atoms then move, by 4.0 amu^½ Å in mass-weighted distance, and give 1.53 eV to phonons, so the emission peaks at 3.42 eV. Of that relaxation, 0.38 eV is the correction for the cell's size, mostly for the ions' polarisation beyond it. The motion and its forces are only those within the cell. By the forces that set off that motion, the phonons' mean energy is 53 meV, and so the Huang–Rhys factor is 29. That makes the band 0.67 eV wide at half its height in the cold, and 0.76 eV at 300 K. The two states' parabolas cross 1.9 eV up, which is the classical barrier to capture without light. Any error in HSE06's gap passes into these energies.", "The 4f electrons of Tm are held in the core, so any band edge, level or trapping that they would bring is left out. Much of the conduction-band bottom lies on La, whose 4f levels r²SCAN misplaces, so the defect's levels are less sure than usual.", "At a charge of −1, but for the move of the conduction-band bottom to HSE06's, electrons are bound hardly more deeply than in the perfect crystal, if at all, and may lie on the host. So that charge isn't counted. A hole traps itself beside it by 0.85 eV, and in the perfect crystal by 0.72 eV, both by VASP, so the defect hardly binds it, and the energy and levels at a charge of +1 aren't counted. Whether a charge more positive than 0 is stable isn't known, since that turns on an energy that this method can't give. Whether a charge more negative than 0 is stable isn't known, since that turns on an energy that this method can't give.", "These numbers aren't settled, and are only for information. With the Fermi level at the valence-band top, the formation energy came out at −0.67 eV at a charge of +2, −0.21 eV at +1 and 6.03 eV at −1. A localised carrier's energy is from an orbital of the distorted cell without it, and moves with its band edge from r²SCAN to HSE06. Counted from the valence-band top, the runs put the level (+2/+1) at 0.46 eV, the level (+1/0) at 0.85 eV and the level (0/−1) at 5.39 eV."]}, "run_times": {"this_property": ["Our DFT code, r²SCAN single point (20 atoms, 36 k-points): 13 s on 4 vCPUs (Intel Xeon).", "Our DFT code, HSE06 single point with band energies (20 atoms, 24 k-points, bands at 2 k-points): 91 s on 16 vCPUs (AMD EPYC).", "Our DFT code, r²SCAN single point with band energies (20 atoms, 80 k-points, bands at 4 k-points): 25 s on 4 vCPUs (Intel Xeon).", "Our DFT code, r²SCAN DFPT Γ-point phonons, permittivity and Born charges with their ground state (20 atoms, 36 k-points, further k-points of its own for the field's response): 65 s on 16 vCPUs (AMD EPYC).", "pydefect, finite-size charge corrections, 25 runs: 2 to 4 s each on 4 vCPUs, summing to 63 s.", "Our DFT code, r²SCAN single point, 4 runs (80 atoms, 1 k-point): from 20 s to 32 s (spin-polarised, charged cell) on 16 vCPUs (Intel Xeon), summing to 96 s.", "Our DFT code, r²SCAN single point (80 atoms, 1 k-point): 95 s on 4 vCPUs (Intel Xeon).", "Our DFT code, r²SCAN single point with band energies (20 atoms, 80 k-points, bands at 14 k-points): 35 s on 4 vCPUs (Intel Xeon).", "Its runs, timed or not, include those on the perfect crystal, and any on an element, but not those behind its hull of competing phases."]}}